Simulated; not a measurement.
{"formula": "BeSiAsP", "space_group": "Cc", "property": "point defect", "of": {"defect": "O on As's site"}, "method": {"name": "HSE06 supercell at one k-point, with the atoms held where r²SCAN left them after a search in PBEsol, and corrected for its size", "program": "VASP 6.6.1, with our DFT code for the band gap and the permittivities, and pydefect 0.10.1 for the correction", "known_error": "Twenty donors' levels were 0.13 eV from measured ones on average, but the eight deeper than 0.1 eV were 0.3 off and the worst 1.2."}, "notes": ["Charges from +1 to −1 were calculated, in a supercell of 48 atoms whose images lie 9.8 Å apart. There, at one mean-value k-point, away from Γ, VASP relaxed nine defect structures with PBEsol, and then, with r²SCAN, the best at each charge that the defect held. A relaxation stops, often at its first step in the second functional, once it is predicted to gain under 4 meV more in the first or 8 meV in the second, and that gain is counted. One that runs out of steps may have up to 50 meV left. The size correction (after Kumagai and Oba) uses a static permittivity of 10.1 to 10.5 by axis.", "Only the nearest neighbours are listed, so longer bonds may be left out.", "The remaining notes are on the crystal's structure and ground state.", "The gap in r²SCAN is typically 20 to 30% too narrow, by our tests."], "values": {"host_band_gap_eV": 1.71, "stable_charges": [1, -1], "further_charges_may_be_stable": true, "transition_levels": [{"charges": "+1/-1", "above_valence_band_eV": 1.29, "below_conduction_band_eV": 0.42}]}, "structure": {"cell": {"a": 7.39, "b": 7.39, "c": 6.372, "beta": 125.22}, "sites": [["Be", "4a", 0, 0.133, 0], ["Si", "4a", 0.0134, 0.3807, 0.4999], ["As", "4a", 0.1241, 0.1164, 0.7501], ["P", "4a", 0.1392, 0.3685, 0.2499]], "relaxed_in": "r²SCAN", "starting_structure": "a calculated one from the Open Quantum Materials Database"}, "ground_state": {"method": "r²SCAN", "program": "our DFT code", "energy_above_hull_meV_per_atom": 4, "magnetic_order": "none"}, "notes_on_the_results": {"notes": ["VASP then ran HSE06 on three of the defect's structures and on the perfect cell, with the atoms held. Those are the states that were stable in r²SCAN or might become so, and the hybrid hasn't tested any other charge. The valence-band top is the perfect cell's highest level, moved by r²SCAN's step from its k-point to the true top, and the gap of 1.7 eV is HSE06's by our DFT code.", "As the Fermi level rises through the gap, the defect's charge goes from +1 to −1. (+1/−1) lies 1.29 eV above the valence-band top and 0.42 eV below the conduction-band bottom. It takes more than one electron at once, but there the charge 0 lies 0.03 eV higher, so near that a negative U isn't shown.", "Counting from the valence-band top, the study from r²SCAN's energies, in the same gap, has (+1/0) at 1.18 eV; (0/−1) at 1.28 eV.", "At a charge of +1, it has 2 Si at 1.71 Å, where As had 2 Be at 2.25 Å and 2 Si at 2.35 Å (of which 2 Be are now 3.19 Å away), and lies 0.8 Å off the site. At a charge of −1, it has 2 Be at 1.69 to 1.75 Å and 1 Si at 1.72 Å, where As had 2 Be at 2.25 Å and 2 Si at 2.35 Å (of which 1 Si is now 2.97 Å away), and lies 0.8 Å off the site."]}, "run_times": {"this_property": ["Our DFT code, r²SCAN single point (8 atoms, 75 k-points): 9 s on 4 vCPUs (AMD EPYC).", "Our DFT code, HSE06 single point with band energies, 2 runs (8 atoms, 5×5×5 k-mesh): 47 s (bands at 1 k-point) and 58 s (bands at 2 k-points) on 16 vCPUs (AMD EPYC).", "Our DFT code, r²SCAN single point with band energies (8 atoms, 128 k-points, bands at 4 k-points): 12 s on 4 vCPUs (AMD EPYC).", "Our DFT code, r²SCAN DFPT Γ-point phonons, permittivity and Born charges with their ground state (8 atoms, 147 k-points, 686-point k-mesh for the density and further k-points of its own for the field's response): 75 s on 16 vCPUs (AMD EPYC).", "pydefect, finite-size charge corrections, 13 runs: 2 to 3 s each on 4 vCPUs, summing to 32 s.", "Its runs, timed or not, include those on the perfect crystal, and the semilocal search for the defect's structures."]}}